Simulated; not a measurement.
{"formula": "Sr2NiRuZn6", "space_group": "R-3m", "property": "Bader charges", "method": {"name": "r²SCAN, with Bader's analysis of the density", "program": "our DFT code", "known_error": "In our tests on over 100 crystals, our DFT code's and VASP's mean charges of an element differed by 0.01 e in the median, and by about 0.3 e at most, in perchlorates, where our DFT code's match a calculation with all the electrons."}, "notes": ["A Bader charge is not an oxidation state: in a salt it's usually smaller, and in an alloy it also counts how the atoms share the space.", "Our own script averages the atoms' charges, and gives any maximum of the density on a bond between two like atoms of a non-metal or metalloid to those atoms.", "Electrons between the atoms, as in an electride, count as an atom's unless the density has a maximum there."], "structure": {"cell": {"a": 6.397, "c": 17.089}, "sites": [["Sr", "6c", 0, 0, 0.2097], ["Ni", "3a", 0, 0, 0], ["Ru", "3b", 0, 0, 0.5], ["Zn", "18h", 0.1442, 0.8558, 0.6088]], "relaxed_in": "r²SCAN", "starting_structure": "a calculated one from the Alexandria database"}, "values": {"mean_charges_e": {"Sr": 1.41, "Ni": -0.69, "Ru": -1.06, "Zn": -0.18}, "mean_basin_volumes_Å3": {"Sr": 20.4, "Ni": 16.7, "Ru": 25.1, "Zn": 19.9}}, "ground_state": {"method": "r²SCAN", "program": "our DFT code", "energy_above_hull_meV_per_atom": 4, "magnetic_order": "none"}, "run_times": {"this_property": ["Our DFT code, r²SCAN single point with Bader charges (10 atoms, 448 k-points): 44 s on 4 vCPUs (AMD EPYC)."]}}